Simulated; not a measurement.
{"formula": "PbHg2F8", "space_group": "I-42m", "property": "effective masses", "method": {"name": "r²SCAN without spin–orbit coupling or phonons, as the bare bands' conductivity masses, averaged over each edge's carriers at 300 K", "program": "The DFT code and BoltzTraP2 26.3.1"}, "notes": ["A carrier's mass is the harmonic mean over directions.", "The distance to the next band is the least at one k-point, among the states within 0.1 eV of the edge.", "Spin–orbit coupling on its heavy atoms can change the masses markedly.", "Coordinates of k are in the reciprocal axes of the conventional cell.", "The remaining notes are on the crystal's structure and ground state.", "With spin–orbit coupling a gap in r²SCAN is usually too narrow, so it needn't be nearer the real one than the gap without."], "caution": "Some of these results are doubtful; see the notes after them.", "values": {"electron_mass_mₑ": 0.29, "electron_density_of_states_mass_mₑ": 0.29, "effective_density_of_conduction_states_at_300_K_per_cm3": 3.8e+18, "conduction_bottom_at": "Γ", "distance_to_the_next_conduction_band_eV": 4.41, "hole_mass_mₑ": 2.5, "hole_masses_by_direction_mₑ": {"in the ab plane": 3.5, "along c": 1.6}, "hole_density_of_states_mass_mₑ": 6.3, "effective_density_of_valence_states_at_300_K_per_cm3": 4e+20, "valence_top_at": "near k = (0.52, 0, 0.04)", "distance_to_the_next_valence_band_eV": 0.09}, "structure": {"cell": {"a": 5.299, "c": 11.413}, "sites": [["Pb", "2a", 0, 0, 0], ["Hg", "4e", 0, 0, 0.326], ["F", "8i", 0.1788, 0.1788, 0.1642], ["F", "8i", 0.2333, 0.2333, 0.4468]], "relaxed_in": "r²SCAN", "starting_structure": "a calculated one, made by putting other elements into a structure from the Materials Project or the Crystallography Open Database and relaxing it with the learned potential PET-OMat"}, "ground_state": {"method": "r²SCAN", "program": "dft", "energy_above_hull_meV_per_atom": 17, "magnetic_order": "none"}, "notes_on_the_results": {"notes": ["The gap of these bands, 0.75 eV, is well under HSE06's with spin–orbit coupling, 1.82, so a light band's mass is probably too light.", "The remaining notes are on the crystal's structure and ground state.", "At its size, the gap in r²SCAN is typically 20 to 40% too narrow, by our tests, and can be under half the real one."], "on_the_method": {"known_error": "These bands' gap is far from HSE06's, which our tests don't cover, and a light band's mass can then be off by a factor of two or more."}}, "run_times": {"this_property": ["r²SCAN single point with band energies, 3 runs (11 atoms, 147 k-points): from 14 s (bands at 1 k-point) to 27 s (bands at 35 k-points) on 4 vCPUs (Intel Xeon), summing to 59 s.", "r²SCAN single point with band energies, 4 runs (11 atoms, 147 k-points): from 14 s (bands at 320 k-points) to 25 s (bands at 270 k-points) on 16 vCPUs (Intel Xeon), summing to 84 s.", "BoltzTraP2, band interpolation and Boltzmann transport (11 atoms, 3 bands, 568 irreducible k-points): 29 s on 4 vCPUs (AMD EPYC).", "Together these used 28 vCPU-minutes."]}}